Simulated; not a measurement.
{"formula": "Sr5Ta4O15", "space_group": "P-3c1", "property": "effective masses", "method": {"name": "r²SCAN without spin–orbit coupling or phonons, as the bare bands' conductivity masses, averaged over each edge's carriers at 300 K", "program": "The DFT code and BoltzTraP2 26.3.1", "known_error": "We have no test on bands as narrow as its holes', whose masses depend strongly on the functional, and whose real carriers often hop as small polarons, while in our tests the electrons' masses of 12 semiconductors were 8% off HSE06's."}, "notes": ["A carrier's mass is the harmonic mean over directions.", "The distance to the next band is the least at one k-point, among the states within 0.1 eV of the edge.", "Spin–orbit coupling on its heavy atoms can change the masses markedly.", "Coordinates of k are in the reciprocal axes of the conventional cell.", "The remaining notes are on the crystal's structure and ground state.", "In a wide-gap oxide of Ti, V, Nb, Ta, Mo or W, the gap in r²SCAN is typically 0 to 15% below the measured edge of absorption, by our tests."], "caution": "The crystal's structure or ground state is in some doubt; see the notes after the results.", "structure": {"cell": {"a": 5.661, "c": 23.057}, "sites": [["Sr", "2a", 0, 0, 0.25], ["Sr", "4d", "1/3", "2/3", 0.0281], ["Sr", "4d", "1/3", "2/3", 0.3601], ["Ta", "4c", 0, 0, 0.0921], ["Ta", "4d", "1/3", "2/3", 0.1978], ["O", "6f", 0.4594, 0, 0.25], ["O", "12g", 0.1012, 0.3317, 0.4439], ["O", "12g", 0.1209, 0.3304, 0.6546]], "relaxed_in": "r²SCAN", "starting_structure": "a calculated one from the Materials Project"}, "values": {"electron_mass_mₑ": 1.4, "electron_masses_by_direction_mₑ": {"in the ab plane": 0.96, "along c": 20}, "electron_density_of_states_mass_mₑ": 1.6, "effective_density_of_conduction_states_at_300_K_per_cm3": 5.2e+19, "conduction_bottom_at": "Γ", "distance_to_the_next_conduction_band_eV": 0.0, "hole_mass_mₑ": 8.1, "hole_masses_by_direction_mₑ": {"in the ab plane": 6.9, "along c": 12}, "hole_density_of_states_mass_mₑ": 16, "effective_density_of_valence_states_at_300_K_per_cm3": 1.7e+21, "valence_top_at": "near k = (0, 0.36, 0.22)", "distance_to_the_next_valence_band_eV": 0.0}, "ground_state": {"method": "r²SCAN", "program": "dft", "energy_above_hull_meV_per_atom": 0, "magnetic_order": "none"}, "notes_on_the_results": {"notes": ["The remaining notes are on the crystal's structure and ground state.", "Learned potentials relaxed some other structures of this formula and put them higher, and DFT didn't calculate them, so one may still be lower."]}, "run_times": {"this_property": ["r²SCAN single point with band energies, 5 runs (48 atoms, 16 k-points): from 17 s (bands at 19 k-points) to 2.6 min (bands at 320 k-points) on 16 vCPUs (AMD EPYC), summing to 7.3 min.", "r²SCAN single point with band energies (48 atoms, 16 k-points, bands at 1 k-point): 29 s on 4 vCPUs (AMD EPYC).", "BoltzTraP2, band interpolation and Boltzmann transport (48 atoms, 24 bands, 373 irreducible k-points): 7 s on 4 vCPUs (AMD EPYC).", "Together these used 2.0 vCPU-hours."]}}